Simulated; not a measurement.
{"formula": "CaNbO2N", "space_group": "P2_1/c", "property": "orbital make-up of the electronic states", "method": {"name": "r²SCAN, with Löwdin's projections of the states", "program": "our DFT code", "known_error": "In our tests on 61 crystals, our DFT code and VASP agreed within 0.05 eV on a centre and 1 point on a share nine times in ten, but another choice of orbitals often changes a share by 10 to 60% of itself, and typically moves a centre by 0.1 eV, or by 0.3 for an early metal's d and 0.7 for a metal's p."}, "notes": ["Our DFT code projects the states on free atoms' orbitals, made orthogonal by Löwdin's method, and our own script averages over energy, so counts and shares are approximate.", "A shell's centre is the mean energy of the middle 80% of its filled states, over all its element's atoms, and its marks are the means around their 10% and 90% points. Its count includes its share of the bonds, so a formally empty shell has one too.", "What a shell has below the lowest energy that is counted, as in the 2s bands of N, O and F, is left out, so its count can be short.", "Energies are from the valence-band top, and states are counted down to −12 eV. A shell may have gaps between its marks, so its centre is a mean and needn't be a level. Weight in a distant band can pull a mark far out, and the centre too.", "The shares of the highest filled and the lowest empty state are means over any states that are degenerate with them. Those within 0.3 eV can differ, since a flatter band nearby can outweigh that state.", "The rest of the states lies in shells that aren't named, such as most elements' outer s, or in no orbital, as between the atoms. Most metals' empty p shells aren't projected on, so their neighbours' counts and shares take in part of that weight.", "The empty d shell of Ca is projected on for the shares, and not for the counts.", "The d shell of Ca is wide enough to take in part of the neighbours' states, so its weight in the filled states can be too high."], "values": {"filled_shells": {"Nb 4d": {"electrons_per_atom": 2.7, "centre_eV": -4.34, "lower_mark_eV": -6.1, "upper_mark_eV": -1.4}, "O 2p": {"electrons_per_atom": 5.0, "centre_eV": -4.05, "lower_mark_eV": -5.9, "upper_mark_eV": -2.0}, "N 2p": {"electrons_per_atom": 4.3, "centre_eV": -1.83, "lower_mark_eV": -4.5, "upper_mark_eV": -0.6}}, "shares_within_0.3_eV_of_the_valence_band_top_percent": {"N 2p": 83, "O 2p": 7, "Nb 4d": 3, "Ca 3d": 2, "the rest": 5}, "shares_within_0.3_eV_of_the_conduction_band_bottom_percent": {"Nb 4d": 90, "O 2p": 4, "N 2p": 3, "Ca 3d": 2, "the rest": 1}, "shares_of_the_highest_filled_state_percent": {"N 2p": 85, "O 2p": 9, "Ca 3d": 1, "the rest": 4}, "shares_of_the_lowest_empty_state_percent": {"Nb 4d": 95, "Ca 3d": 4}}, "structure": {"cell": {"a": 5.52, "b": 5.644, "c": 9.576, "beta": 124.98}, "sites": [["Ca", "4e", 0.234, 0.0441, 0.7469], ["Nb", "2a", 0, 0, 0], ["Nb", "2d", 0.5, 0, 0.5], ["O", "4e", 0.2363, 0.712, 0.448], ["O", "4e", 0.3422, 0.0245, 0.2505], ["N", "4e", 0.1682, 0.2139, 0.4555]], "relaxed_in": "r²SCAN", "starting_structure": "a calculated one from the Materials Project"}, "ground_state": {"method": "r²SCAN", "program": "our DFT code", "energy_above_hull_meV_per_atom": 62, "magnetic_order": "none"}, "notes_on_the_results": {"notes": ["The remaining notes are on the crystal's structure and ground state.", "At its size, the gap in r²SCAN is typically 20 to 40% too narrow, by our tests, and can be under half the real one."]}, "run_times": {"this_property": ["Our DFT code, r²SCAN single point with density of states, 2 runs (20 atoms, 100 k-points, 700-point k-mesh for the density of states): 38 to 44 s each on 16 vCPUs (AMD EPYC).", "Of these, the runs added for the analysis of the shells (methods run: r²SCAN) used 12 vCPU-minutes.", "Of these, the runs added for the analysis of the band edges (methods run: r²SCAN) used 10 vCPU-minutes.", "A calculation may also rest on runs that weren't added for it."]}}